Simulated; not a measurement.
{"formula": "Ba6AlSb2", "space_group": "P-62m", "property": "relaxed structure and formation energy", "method": {"name": "r²SCAN+rVV10", "program": "dft"}, "notes": ["A learned potential took the relaxation's first steps, and DFT finished it. No distortion of lower symmetry was looked for, except any that an order of spins or orbitals brings, so the crystal may be unstable against one.", "The values with spin–orbit coupling rest on a further run, with no atom moved and the spins started along c. All the others leave it out.", "The hull is built from a list of measured and predicted phases of these elements, in the same method. Most of those were relaxed by a learned potential and then loosely by DFT, which in a few left the potential's cell as it was.", "The states at the Fermi level are averaged over about 0.1 eV.", "A label such as Ba1 counts that element's sites, in the structure's order.", "The formation energy is relative to bcc Ba, fcc Al and rhombohedral Sb.", "Our list of phases has no other structure of this formula, so none was compared."], "caution": "Some of these results are doubtful; see the notes after them.", "values": {"formation_energy_eV_per_atom": -0.781, "energy_above_hull_meV_per_atom": 28, "cohesive_energy_eV_per_atom": 3.3, "band_gap_eV": 0.0, "states_at_fermi_level_per_eV_per_atom": 0.58, "unenhanced_sommerfeld_coefficient_mJ_per_K2_per_mol_of_atoms": 1.37, "density_g_per_cm3": 4.76, "volume_Å3_per_atom": 42.43, "magnetic_order": "ferromagnetic", "kind_of_order_is_decided_in_this_method": false, "net_moment_μB_per_formula_unit": 0.82, "formation_energy_with_spin_orbit_eV_per_atom": -0.782, "band_gap_with_spin_orbit_eV": 0.0, "states_at_fermi_level_with_spin_orbit_per_eV_per_atom": 0.57, "dimensions_of_bonding": 3, "is_polar": false, "nearest_neighbours_Å": {"Ba–Sb": 3.45, "Ba–Al": 3.53}, "neighbours": {"Ba1": "4 Sb at 3.80 Å, 1 Al at 3.85 Å and 6 Ba (2 at 3.96 and 4 at 4.28 Å)", "Ba2": "2 Sb at 3.45 Å, 2 Al at 3.53 Å and 8 Ba (2 at 3.96, 2 at 4.02 and 4 at 4.28 Å)", "Al": "9 Ba (6 at 3.53 and 3 at 3.85 Å) [tricapped trigonal prism]", "Sb": "9 Ba (3 at 3.45 and 6 at 3.80 Å) [tricapped trigonal prism]"}, "lowest_mixture_of_other_formulas": [{"formula": "Ba5Sb3", "space_group": "P6_3/mcm", "share_of_atoms": 0.593, "formation_energy_eV_per_atom": -1.262, "structure_is_from": "the Materials Project"}, {"formula": "Ba", "share_of_atoms": 0.207}, {"formula": "Ba4Al5", "space_group": "P6_3/mmc", "share_of_atoms": 0.2, "formation_energy_eV_per_atom": -0.304, "structure_is_from": "the Materials Project"}], "energy_above_that_mixture_meV_per_atom": 28}, "structure": {"cell": {"a": 9.116, "c": 5.307}, "sites": [["Ba", "3f", 0.4222, 0, 0], ["Ba", "3g", 0.7451, 0, 0.5], ["Al", "1a", 0, 0, 0], ["Sb", "2d", "1/3", "2/3", 0.5]], "relaxed_in": "r²SCAN+rVV10", "before_relaxation": {"source": "a calculated one from the Alexandria database", "space_group": "P-62m", "cell": {"a": 9.206, "c": 5.359}, "sites": [["Ba", "3f", 0.42, 0, 0], ["Ba", "3g", 0.7453, 0, 0.5], ["Al", "1a", 0, 0, 0], ["Sb", "2d", "1/3", "2/3", 0.5]]}}, "notes_on_the_results": {"notes": ["The relaxed crystal is itself among the listed phases, one from Alexandria.", "The magnetic order is undecided, since no order with opposed spins was tried. DFT often gives a metal weak moments that the real one lacks, so this one's may not be real."], "on_the_method": {"known_error": "On compounds with a large volume per atom in our tests, it missed measured formation enthalpies by 0.06 eV per atom and volumes by 1.7% on average. Its competing phases and elements may have used any of our builds. Put on one zero, their energies agreed within 0.13 meV per atom in nine of ten, but about one magnetic run in fifty ended in another state."}}, "run_times": {"relaxation_and_ground_state": ["The learned potential PET-MAD, first guess at the structure, which DFT may not use (9 atoms): 12 s on 4 vCPUs (AMD EPYC).", "r²SCAN+rVV10 single point, 2 runs (9 atoms): 15 s (200 k-points, light settings) and 28 s (45 k-points, spin-polarised) on 4 vCPUs (AMD EPYC).", "r²SCAN+rVV10 single point, 2 runs (9 atoms, 200 k-points, spin-polarised, light settings): 11 s each on 16 vCPUs (AMD EPYC).", "r²SCAN+rVV10 relaxation, 4 runs (9 atoms): from 14 s (112 k-points, 5 steps) to 32 s (112 k-points, spin-polarised, 6 steps) on 16 vCPUs (AMD EPYC), summing to 87 s.", "r²SCAN+rVV10 single point with band energies (9 atoms, 360 k-points, bands at 88 k-points, spin-polarised): 43 s on 16 vCPUs (AMD EPYC).", "r²SCAN+rVV10 single point with density of states (9 atoms, 96 k-points, 768-point k-mesh for the density of states, spin-polarised): 26 s on 16 vCPUs (AMD EPYC).", "r²SCAN+rVV10+SOC single point with density of states (9 atoms, 96 k-points, 768-point k-mesh for the density of states): 60 s on 16 vCPUs (AMD EPYC).", "Together these used 67 vCPU-minutes."]}}